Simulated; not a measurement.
{"material": "amorphous As₂₉Ge₁₅S₄₆Te₁₀", "nominal_atomic_percent": {"As": 29.0, "Ge": 15.0, "S": 46.0, "Te": 10.0}, "how_its_cells_were_made": "A learned potential (a NEP) cooled 6 melts of about 100 atoms (starting temperature 1200 K) at 0.7 K/ps, under 0.3 GPa, and another, PET-MAD, annealed them. VASP, in r²SCAN+rVV10 without spin, then relaxed each glass's atoms and volume at 0 K. The melts were cooled under a load, which was chosen to bring six trial glasses near their measured densities. So fast a quench leaves more disorder than a real glass has, and the composition may really crystallise or unmix.", "cell": "Number 6 of 6. One cell's values scatter about the glass's.", "atoms_in_the_cell": {"As": 30, "Ge": 15, "S": 47, "Te": 10}, "structure": {"method": "A learned potential's quench, last relaxed in r²SCAN+rVV10 by our DFT code.", "cubic_cell_side_angstrom": 14.283, "positions_angstrom": {"As": [[0.63, 11.07, 2.74], [8.7, 3.34, 6.01], [10.29, 7.45, 5.19], [6.58, 13.08, 3.82], [3.62, 8.1, 0.34], [7.74, 13.2, 12.65], [8.28, 8.02, 8.87], [14.04, 12.9, 12.9], [6.57, 6.17, 0.53], [5.61, 6.59, 10.19], [2.0, 9.89, 13.73], [8.13, 4.21, 0.37], [0.69, 2.83, 4.0], [5.9, 8.79, 8.96], [14.25, 0.52, 4.66], [12.47, 11.47, 3.17], [9.23, 10.83, 10.38], [1.35, 13.71, 10.13], [10.91, 10.78, 8.46], [11.97, 9.12, 2.45], [3.61, 12.81, 9.52], [11.48, 3.52, 13.33], [2.76, 1.65, 3.14], [6.22, 1.66, 2.33], [5.93, 10.6, 10.72], [9.7, 13.15, 11.05], [13.6, 13.83, 0.87], [1.95, 6.17, 12.26], [13.04, 10.53, 10.96], [12.36, 3.98, 9.41]], "Ge": [[4.26, 6.55, 3.21], [5.64, 5.54, 6.41], [2.26, 6.44, 9.21], [14.26, 5.63, 6.82], [13.32, 8.41, 4.41], [4.76, 4.45, 0.45], [12.29, 6.8, 12.62], [10.08, 4.55, 11.59], [0.55, 2.02, 7.99], [10.4, 5.1, 0.57], [5.81, 1.75, 6.56], [4.85, 12.48, 6.62], [10.14, 3.22, 3.35], [8.38, 0.58, 1.45], [6.83, 0.06, 9.36]], "S": [[5.34, 2.25, 0.32], [10.38, 1.53, 1.95], [11.94, 8.64, 6.17], [5.15, 13.93, 2.25], [3.01, 11.75, 7.6], [4.27, 5.49, 8.62], [1.44, 3.95, 7.21], [1.02, 0.33, 6.68], [7.96, 4.47, 12.38], [1.08, 5.06, 10.46], [3.02, 8.28, 2.45], [13.87, 8.18, 12.2], [13.27, 4.82, 13.07], [6.0, 9.02, 12.36], [8.13, 4.01, 3.88], [12.23, 9.19, 9.34], [6.03, 14.04, 11.42], [6.67, 12.54, 7.94], [5.73, 1.91, 8.77], [3.65, 10.97, 10.8], [12.67, 1.98, 8.35], [7.57, 5.87, 9.26], [1.75, 13.92, 3.56], [0.31, 9.72, 0.91], [11.88, 12.34, 1.17], [3.36, 4.76, 2.18], [9.01, 0.3, 9.41], [2.88, 7.79, 10.87], [0.78, 9.81, 4.61], [13.98, 2.75, 1.95], [3.89, 6.71, 5.35], [10.17, 3.46, 9.62], [10.89, 6.5, 10.89], [1.78, 13.75, 12.34], [1.09, 7.43, 7.64], [12.2, 5.4, 7.61], [4.4, 0.23, 5.78], [12.78, 0.46, 13.28], [7.9, 1.22, 5.95], [10.83, 7.2, 0.03], [11.33, 4.92, 2.59], [4.86, 3.48, 5.58], [9.93, 8.78, 3.35], [1.88, 1.61, 9.75], [8.64, 0.79, 13.52], [6.43, 6.79, 2.71], [10.81, 2.75, 5.42]], "Te": [[5.65, 9.92, 0.35], [8.48, 12.33, 2.17], [3.63, 11.79, 0.37], [14.23, 5.98, 4.26], [5.3, 10.95, 4.58], [12.48, 12.65, 9.33], [10.75, 10.43, 12.41], [8.14, 8.53, 6.29], [1.7, 2.02, 0.74], [3.8, 4.26, 12.35]]}}, "density": {"method": "The volume that VASP's r²SCAN+rVV10 gave after the learned potential's quench.", "known_error": "It was about 4% under the measured density in 32 chalcogenide glasses and films.", "g_per_cm3": 3.49}, "thermal_conductivity": {"method": "Calculated by the harmonic theory of Allen and Feldman, in r²SCAN+rVV10 without spin, by our plane-wave PAW DFT code. That relaxed the cell's atoms again at its volume, to 0.003 eV/Å, and found its force constants by perturbation theory, at 300 eV and Γ. They were interpolated to 4×4×4 wavevectors, with the long-ranged forces of the Born charges. A mode's diffusivity sums its couplings to the others by the heat flux, and we gave that sum's delta function a Gaussian's standard deviation of 0.52 meV, which is four spacings of the lower half of the modes. The modes have Bose–Einstein statistics, and the structure is frozen at every temperature. Anharmonicity, the long free paths of sound waves, any electrons' heat and a film's interfaces are left out.", "known_error": "It usually reads low, and it failed its check on changes. For about 35 chalcogenide glasses and films at room temperature, it gave a median of about 0.75 of the measured value, and 0.6 to 1.15 for eight in ten. Most bulk selenides read about 0.7, as did Ge₂Sb₂Te₅, the best-measured film, while one laboratory's films and two Te-rich glasses mostly read high. It followed the changes among bulk Ge–Ga–Se glasses, but among like tellurides it did worse than assuming none. Other temperatures are unchecked, and many such glasses soften or crystallise below 600 K.", "cautions": ["Some of these results are doubtful; see the notes after them."], "at_300_k_w_per_m_k": 0.16, "along_x_y_and_z_at_300_k_w_per_m_k": [0.142, 0.145, 0.191], "by_temperature_w_per_m_k": {"100 K": 0.139, "150 K": 0.15, "200 K": 0.155, "250 K": 0.158, "300 K": 0.16, "400 K": 0.161, "500 K": 0.162, "600 K": 0.163}, "notes_on_the_results": {"cautions": ["In this cell, some interpolated modes away from Γ are imaginary, and are left out."]}}, "dielectric_response": {"method": "Perturbation theory in r²SCAN+rVV10 by our DFT code, on one shifted k-point, with the ions' part from the harmonic modes at Γ. One soft mode can dominate that part in a cell.", "known_error": "These weren't checked against measurements, and defect levels in a quenched cell's gap can inflate them. In 99 chalcogenide cells the electronic constant was a median 6% above that of a method in VASP, and the static one 9%.", "electronic_dielectric_constant": 6.87, "static_dielectric_constant": 10.3, "mean_born_charges_e": {"As": 1.12, "Ge": 2.55, "S": -1.43, "Te": -0.47}}, "run_times": ["r²SCAN+rVV10 relaxation, perturbation theory with a field and Allen–Feldman sums in our DFT code (102 atoms): 825 s on 16 vCPUs (AMD EPYC)."]}